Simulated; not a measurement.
{"formula": "Ti2InC", "space_group": "P6_3/mmc", "property": "the optical frequencies, with the atoms that move in each", "method": {"name": "lattice dynamics at Γ, starting from the crystal as relaxed in rVV10", "program": "VASP 6.6.1", "run_in": "rVV10", "as_run": ["VASP calculated the vibrations at Γ from displacements in rVV10, for the relaxed crystal."], "in_general": "The harmonic frequencies at the zone centre of the primitive cell are calculated in the ground state's own method and magnetic order, for a metal or an insulator. They leave out the longitudinal shift, anharmonicity and the rest of the zone, so they can't show that a crystal is stable. Against 15 or more crystals' measurements, r²SCAN's and HSE06's highest frequency was typically 2 or 3% off, more if soft. Our DFT code gives the force constants, or VASP the forces on displaced atoms, from which our own scripts take them. The scripts impose the crystal's symmetry and the acoustic sum rule, and find the modes."}, "notes": ["VASP calculated the vibrations at Γ from displacements in rVV10, for the relaxed crystal."], "structure": {"cell": {"a": 3.16, "c": 14.219}, "sites": [["Ti", "4f", "1/3", "2/3", 0.5785], ["In", "2c", "1/3", "2/3", 0.25], ["C", "2a", 0, 0, 0]], "relaxed_in": "rVV10", "starting_structure": "a calculated one from the Materials Project"}, "values": {"lowest_optical_vibration_at_Γ_in_cm⁻¹": 64, "highest_vibration_at_Γ_without_the_longitudinal_shift_in_cm⁻¹": 610}, "notes_on_the_results": {"notes": ["Optical vibrations at Γ in cm⁻¹, each with the element that has the largest share of its kinetic energy: 64 (×2, 100% In), 83 (×2, 89% Ti), 95 (×2, 48% In), 125 (98% In), 142 (90% Ti), 193 (48% In), 250 (×2, 100% Ti), 254 (×2, 100% Ti), 355 (100% Ti), 364 (98% Ti), 550 (89% C), 560 (90% C), 608 (×2, 89% C), 610 (×2, 89% C).", "Each element's frequency in cm⁻¹, if one of its atoms moved in every primitive cell, all in step, with the other atoms held, as a root mean square over sites and directions: Ti 256, In 95 and C 560. That leaves out the forces between an atom and its own copies, the nearest 3.2 Å away, so an atom that moved alone could be far faster. The root mean square of all the frequencies at Γ, with the three acoustic ones as zero, is 337 cm⁻¹."]}, "run_times": {"this_calculation": ["VASP, rVV10 forces in one displaced cell for Γ phonons, 5 runs (8 atoms, 1,024 k-points): 3.8 to 12 min each on 16 vCPUs, summing to 38 min."]}}